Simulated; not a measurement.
{"material": "amorphous SiO₂/largely crystalline HfO₂ with an oxide layer of 75% Ho and 25% U", "family": "dipole layers between amorphous silica and largely crystalline hafnia", "design": {"dopant": "U", "codopant": "Ho", "share": 75}, "added_cations_1e14_per_cm2": {"Ho": 5.44, "U": 1.81}, "method": "Learned potentials made this structure. NEP89 quenched the two films, and PET-MAD relaxed them, and then, with every mass set to 25 u, melted the middle of the stack at 5000 K, held it at 3200 K for 4.5 ps, cooled it to 1400 K in 9 ps and then to 100 K, and relaxed it. r²SCAN in our DFT code at 500 eV (PAW, Γ point, dipole correction) then relaxed it for up to 12 steps, towards 0.12 eV/Å. Atoms tagged 0 stayed where the potentials put them, and those tagged 2 moved as one body. The undoped stacks' and crystalline oxides' values were calculated beforehand in our DFT code, with the same PAW files. A threshold shift is the vacuum step of a blank, which is the same stack with a layer of HfO₂, less this stack's. The learned potential is poor for open 4f shells, so it melted Y in place of Ho, and only the DFT relaxation tells the two apart. There Ho is trivalent, with its 4f electrons held in the core, so their levels are left out of the gap.", "check_against_measurements": "This method missed its check: for six elements, differences between mean shifts were 0.32 V off, where 0.25 was allowed and predicting no change gives 0.44. That supports a large change's direction, and not its size. The other quantities are unchecked. No measured shift was compared for Ho. No measured shift was compared for U.", "limits": "There is no silicon channel, gate metal or fixed charge, and the layer was put at the interface by hand. The potentials have no explicit long-range electrostatics. PET-MAD's energies favour large dipoles more than r²SCAN's do, so it probably exaggerates differences between layers. The slab's free faces can set its gap. The melt's height is fixed by an assumed volume for each oxide, which the added thickness mostly repeats.", "note": "This is one small glass. Its step scatters from glass to glass by 0.6 to 1.2 V, depending on the layer, so only the mean of many is a prediction. A state's shares are as our DFT code divides it among the atoms, and another division would give other shares.", "caution": "Some of these results are doubtful; see the notes after them.", "zero_of_the_shifts": "The blank only adds HfO₂ to HfO₂, which should shift nothing, yet its vacuum step lies 0.26 ± 0.05 V from that of the stack with no layer, for an unknown cause. So the zero of these shifts is unsure by about that much, and those from the blank were mostly more negative than the measured ones. This layer's mean shift is negative from the blank and positive from the stack with no layer, so the calculation doesn't show which way it moves a threshold.", "threshold_shift_of_all_cells_V": {"mean": -0.225, "standard_error": 0.073, "cells": 126, "mean_from_the_stack_with_no_layer": 0.042}, "r2SCAN": {"vacuum_step_hafnia_less_silica_eV": -1.391, "slab_gap_eV": 1.928, "highest_filled_state_shares": {"Si": 0.0, "O": 0.94, "Hf": 0.04, "Ho": 0.01, "U": 0.01}, "lowest_empty_state_shares": {"Si": 0.0, "O": 0.09, "Hf": 0.0, "Ho": 0.0, "U": 0.91}, "threshold_shift_V": -0.149, "largest_force_left_eV_per_angstrom": 0.506, "dopants": {"Ho": {"effective_coordination_number": 5.68, "oxygen_bond_angstrom": 2.284, "share_of_its_oxygens_on_Si": 0.39, "share_of_its_oxygens_on_Hf": 0.57}, "U": {"effective_coordination_number": 3.77, "oxygen_bond_angstrom": 1.956, "share_of_its_oxygens_on_Si": 0.22, "share_of_its_oxygens_on_Hf": 0.22}}, "Si_O_Si_bridges": 40, "oxygens_on_one_Si": 17, "O_O_bonds": 0}, "structure_from_the_learned_potentials": {"cell_angstrom": [10.5, 10.5, 30.0], "elements": "Si O Si O O O O Si Si Si O Si Si O O O O O Si O O O Si Si O O Si O O Si Si O Si O O O O O Si O O Si O O O O O Si Si O O O O Si Si O O O O O O Si Si O O O O Si O Si O O O Hf Hf O Hf Hf O Hf Hf O O O O O O O O O Hf Hf Hf O O O O O O O Hf Hf Hf Hf O O O O Hf O O O Hf O O Hf O O O O O Hf O O O O O Hf O O O O Hf O Hf Hf Hf Hf O O O O O Hf Ho Ho O O O O Ho Ho Ho O O O O O O Ho O O O O U O U", "tags": "11111001000011011001110101010110000100111000010100101100000111001011101122211121121121111122211112121112121211111212221211212212111211111211122111111111111111111111111", "positions_angstrom": [[5.12, 7.962, 10.867], [9.347, 9.477, 12.362], [1.708, 4.158, 10.719], [7.372, 5.635, 17.282], [7.452, 0.613, 10.053], [4.228, 0.771, 6.112], [3.615, 0.023, 8.466], [10.192, 6.308, 10.228], [8.544, 1.323, 6.228], [1.654, 8.799, 6.732], [7.317, 7.693, 6.209], [6.32, 3.353, 6.264], [0.6, 1.405, 16.807], [7.183, 4.112, 9.878], [10.498, 6.438, 8.653], [3.763, 9.998, 17.533], [8.517, 5.493, 13.716], [3.289, 8.769, 6.563], [4.272, 9.977, 7.081], [6.286, 6.772, 10.872], [10.481, 7.776, 10.831], [6.103, 5.416, 14.847], [1.027, 1.058, 5.943], [5.908, 3.254, 9.276], [3.034, 5.487, 8.129], [5.346, 1.958, 10.137], [7.544, 6.204, 6.851], [0.423, 5.114, 11.038], [8.376, 9.32, 8.092], [3.908, 8.867, 16.366], [7.204, 4.532, 14.01], [3.107, 3.1, 7.238], [0.102, 6.146, 7.073], [7.594, 2.522, 5.679], [7.888, 10.376, 5.812], [8.008, 3.54, 15.096], [9.104, 5.886, 6.544], [1.35, 9.315, 8.274], [1.794, 1.237, 11.742], [9.861, 10.306, 9.901], [2.113, 2.923, 11.647], [2.081, 4.222, 7.773], [1.308, 1.248, 7.549], [0.946, 4.78, 6.766], [2.177, 1.953, 5.165], [3.006, 0.794, 12.781], [8.712, 1.345, 7.872], [5.964, 0.487, 10.646], [7.343, 9.203, 6.812], [6.665, 4.953, 6.271], [4.407, 9.567, 14.956], [1.139, 9.95, 5.685], [5.539, 9.447, 10.25], [3.79, 5.681, 9.531], [8.544, 0.18, 8.996], [5.803, 9.532, 7.204], [6.145, 2.661, 7.742], [0.892, 7.412, 6.424], [7.179, 6.339, 8.43], [6.436, 3.668, 12.918], [1.458, 3.7, 9.172], [10.413, 9.376, 11.113], [2.012, 0.276, 8.66], [4.918, 3.121, 5.427], [2.929, 5.231, 10.814], [10.025, 1.533, 5.583], [1.895, 0.961, 10.1], [7.225, 5.773, 9.957], [4.899, 4.513, 9.364], [3.613, 2.255, 5.938], [4.128, 7.25, 9.765], [8.657, 6.078, 10.605], [2.024, 9.676, 22.986], [9.03, 8.004, 24.117], [0.29, 5.568, 22.508], [0.271, 6.535, 20.664], [9.041, 2.61, 21.897], [7.749, 1.714, 15.94], [9.039, 4.578, 23.014], [5.53, 7.286, 20.194], [7.477, 0.23, 19.606], [7.28, 6.759, 24.244], [7.027, 8.654, 19.901], [7.149, 1.076, 21.654], [5.528, 1.612, 23.691], [3.814, 4.651, 17.023], [7.45, 0.468, 17.556], [1.894, 2.007, 16.048], [7.756, 7.995, 13.849], [0.855, 7.105, 13.366], [3.771, 0.276, 23.523], [7.272, 0.276, 23.535], [5.527, 8.012, 24.11], [3.934, 1.03, 21.627], [5.414, 5.668, 18.809], [5.822, 1.542, 15.181], [0.641, 10.409, 17.501], [3.782, 9.198, 24.826], [1.957, 1.649, 20.139], [9.03, 1.608, 23.707], [0.47, 5.389, 18.96], [9.912, 0.392, 13.855], [3.488, 0.318, 19.716], [3.79, 5.571, 22.507], [3.682, 2.202, 18.497], [2.029, 1.612, 23.689], [9.653, 7.178, 18.437], [2.019, 7.105, 22.31], [7.226, 4.33, 18.928], [3.747, 3.615, 21.458], [7.373, 6.148, 20.488], [5.642, 3.316, 19.871], [1.953, 2.685, 21.882], [5.54, 4.585, 23.004], [3.48, 3.741, 14.35], [0.269, 0.274, 23.534], [5.521, 7.104, 22.304], [3.78, 6.757, 24.247], [9.741, 7.13, 15.636], [0.276, 9.194, 24.835], [4.088, 8.727, 20.136], [0.21, 0.779, 19.571], [7.27, 9.197, 24.835], [0.318, 1.414, 12.467], [2.039, 4.582, 23.005], [0.28, 6.753, 24.253], [7.38, 3.687, 21.466], [7.295, 5.568, 22.506], [0.224, 3.685, 21.454], [6.816, 2.987, 17.48], [8.873, 1.752, 19.949], [5.529, 9.677, 22.974], [5.51, 5.858, 16.664], [9.353, 9.664, 19.863], [2.261, 7.786, 20.313], [8.916, 7.715, 20.16], [5.583, 2.69, 21.862], [2.026, 8.008, 24.115], [3.75, 6.178, 20.588], [5.511, 0.512, 19.417], [0.165, 1.124, 21.725], [9.033, 7.101, 22.308], [9.024, 9.672, 22.989], [3.877, 4.093, 19.156], [0.637, 8.259, 16.948], [6.227, 9.602, 13.788], [0.462, 9.439, 14.596], [1.982, 4.343, 19.583], [5.886, 0.59, 12.249], [7.982, 0.332, 14.406], [5.172, 1.288, 17.33], [9.229, 5.097, 16.205], [2.586, 9.069, 13.513], [9.865, 1.454, 15.698], [4.598, 8.298, 12.369], [1.368, 9.723, 11.727], [5.032, 7.753, 16.775], [0.194, 2.242, 18.107], [1.686, 9.658, 19.932], [4.813, 2.302, 13.302], [1.806, 7.093, 18.554], [9.213, 4.462, 18.736], [0.509, 4.176, 14.699], [2.546, 8.153, 15.833], [9.539, 7.426, 13.59], [0.849, 5.147, 16.968], [2.133, 4.165, 15.633]]}, "structure_after_r2SCAN": {"cell_angstrom": [10.5, 10.5, 30.0], "elements": "Si O Si O O O O Si Si Si O Si Si O O O O O Si O O O Si Si O O Si O O Si Si O Si O O O O O Si O O Si O O O O O Si Si O O O O Si Si O O O O O O Si Si O O O O Si O Si O O O Hf Hf O Hf Hf O Hf Hf O O O O O O O O O Hf Hf Hf O O O O O O O Hf Hf Hf Hf O O O O Hf O O O Hf O O Hf O O O O O Hf O O O O O Hf O O O O Hf O Hf Hf Hf Hf O O O O O Hf Ho Ho O O O O Ho Ho Ho O O O O O O Ho O O O O U O U", "tags": "11111001000011011001110101010110000100111000010100101100000111001011101122211121121121111122211112121112121211111212221211212212111211111211122111111111111111111111111", "positions_angstrom": [[5.127, 7.956, 10.831], [9.132, 9.458, 12.201], [1.722, 4.115, 10.726], [6.702, 5.39, 17.336], [7.432, 0.607, 10.051], [4.228, 0.771, 6.112], [3.615, 0.023, 8.466], [10.202, 6.294, 10.225], [8.544, 1.323, 6.228], [1.654, 8.799, 6.732], [7.317, 7.693, 6.209], [6.32, 3.353, 6.264], [0.081, 1.273, 16.657], [7.2, 4.099, 9.867], [10.498, 6.438, 8.653], [3.07, 9.429, 17.43], [8.105, 5.578, 13.74], [3.289, 8.769, 6.563], [4.272, 9.977, 7.081], [6.292, 6.758, 10.859], [10.46, 7.787, 10.752], [5.68, 5.306, 14.73], [1.027, 1.058, 5.943], [5.919, 3.262, 9.26], [3.034, 5.487, 8.129], [5.312, 1.966, 10.077], [7.544, 6.204, 6.851], [0.469, 5.116, 11.025], [8.376, 9.32, 8.092], [3.379, 8.326, 16.282], [6.846, 4.51, 13.892], [3.107, 3.1, 7.238], [0.102, 6.146, 7.073], [7.594, 2.522, 5.679], [7.888, 10.376, 5.812], [7.592, 3.541, 15.029], [9.104, 5.886, 6.544], [1.35, 9.315, 8.274], [1.638, 1.145, 11.731], [9.872, 10.34, 9.854], [2.117, 2.848, 11.654], [2.081, 4.222, 7.773], [1.308, 1.248, 7.549], [0.946, 4.78, 6.766], [2.177, 1.953, 5.165], [2.779, 0.708, 12.86], [8.712, 1.345, 7.872], [5.905, 0.461, 10.555], [7.343, 9.203, 6.812], [6.665, 4.953, 6.271], [4.082, 9.229, 15.1], [1.139, 9.95, 5.685], [5.56, 9.402, 10.143], [3.795, 5.66, 9.531], [8.544, 0.18, 8.996], [5.803, 9.532, 7.204], [6.145, 2.661, 7.742], [0.892, 7.412, 6.424], [7.179, 6.339, 8.43], [6.159, 3.649, 12.75], [1.478, 3.679, 9.175], [10.296, 9.354, 11.052], [2.012, 0.276, 8.66], [4.918, 3.121, 5.427], [2.987, 5.134, 10.826], [10.025, 1.533, 5.583], [1.888, 0.945, 10.1], [7.233, 5.762, 9.952], [4.933, 4.536, 9.329], [3.613, 2.255, 5.938], [4.107, 7.226, 9.769], [8.667, 6.046, 10.624], [1.426, 9.083, 22.678], [8.432, 7.412, 23.808], [-0.308, 4.975, 22.2], [-0.348, 5.836, 20.303], [8.428, 2.011, 21.59], [7.167, 1.672, 15.705], [8.441, 3.985, 22.706], [4.913, 6.726, 19.891], [6.879, -0.324, 19.255], [6.682, 6.166, 23.936], [6.443, 8.067, 19.559], [6.579, 0.478, 21.331], [4.93, 1.019, 23.383], [3.082, 4.134, 16.894], [6.844, 0.281, 17.233], [1.36, 1.81, 15.816], [7.495, 8.176, 13.891], [0.495, 7.176, 13.28], [3.173, -0.316, 23.215], [6.674, -0.317, 23.227], [4.929, 7.42, 23.802], [3.426, 0.431, 21.333], [4.736, 4.978, 18.67], [5.299, 1.257, 14.851], [0.043, 10.22, 17.23], [3.184, 8.606, 24.518], [1.398, 0.91, 19.939], [8.432, 1.015, 23.398], [-0.102, 4.495, 18.667], [9.542, 0.509, 13.691], [2.932, -0.337, 19.405], [3.192, 4.978, 22.198], [3.077, 1.532, 18.194], [1.431, 1.019, 23.38], [9.12, 6.554, 18.092], [1.421, 6.513, 22.002], [6.553, 3.803, 18.793], [3.185, 3.01, 21.191], [6.765, 5.589, 20.196], [5.056, 2.55, 19.577], [1.362, 2.12, 21.565], [4.942, 3.992, 22.695], [3.263, 3.688, 14.244], [-0.329, -0.319, 23.226], [4.922, 6.512, 21.996], [3.182, 6.164, 23.939], [9.477, 7.171, 15.552], [-0.322, 8.601, 24.527], [3.445, 8.128, 19.921], [-0.382, 0.244, 19.27], [6.671, 8.604, 24.527], [0.136, 1.44, 12.347], [1.441, 3.989, 22.697], [-0.318, 6.161, 23.945], [6.789, 3.13, 21.104], [6.697, 4.976, 22.198], [-0.397, 3.082, 21.132], [5.859, 2.831, 17.059], [8.28, 1.184, 19.614], [4.931, 9.084, 22.666], [4.904, 5.231, 16.528], [8.759, 9.054, 19.406], [1.639, 7.085, 19.998], [8.317, 7.093, 19.807], [4.987, 2.073, 21.582], [1.428, 7.415, 23.807], [3.137, 5.615, 20.327], [4.937, -0.145, 19.021], [-0.478, 0.524, 21.42], [8.435, 6.508, 22.0], [8.426, 9.079, 22.681], [3.289, 3.375, 18.901], [0.273, 7.994, 17.125], [5.787, 9.656, 13.716], [0.118, 9.572, 14.391], [1.446, 3.655, 19.497], [5.612, 0.582, 12.118], [7.589, 0.438, 14.108], [4.554, 0.694, 16.932], [8.522, 5.314, 16.213], [2.135, 9.046, 13.579], [9.326, 1.449, 15.602], [4.586, 8.318, 12.309], [1.215, 9.75, 11.696], [4.308, 7.103, 16.813], [-0.18, 2.007, 18.07], [0.996, 8.898, 19.356], [4.447, 2.329, 12.956], [1.269, 6.296, 18.263], [8.493, 3.913, 18.494], [0.413, 4.091, 13.983], [1.983, 7.813, 15.637], [9.201, 7.515, 13.537], [0.046, 4.441, 16.625], [1.652, 3.943, 15.307]]}, "notes_on_the_results": {"known_limit": "Where our DFT code holds a lanthanide's 4f shell in the core, it uses pslibrary's PAW files with an added f projector. That projector was set by agreement with VASP, so a repeat in VASP isn't wholly independent. "}, "run_times": ["melt and quench of 2 cells with the learned potential PET-MAD, 64 runs (167 atoms): 2,405 to 5,706 s each on 4 vCPUs (AMD EPYC, Intel Xeon).", "r²SCAN relaxation in our DFT code, 128 runs (167 atoms): 357 to 2,439 s each on 16 vCPUs (AMD EPYC, Intel Xeon).", "HSE06 single point in our DFT code, 4 runs (167 atoms): 671 to 1,507 s each on 16 vCPUs (AMD EPYC, Intel Xeon)."]}